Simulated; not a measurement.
{"formula": "Cr4Rh4Ir5", "space_group": "I4/m", "property": "Bader charges", "method": {"name": "r²SCAN, with Bader's analysis of the density", "program": "our DFT code", "known_error": "In our tests on over 100 crystals, our DFT code's and VASP's mean charges of an element differed by 0.01 e in the median, and by about 0.3 e at most, in perchlorates, where our DFT code's match a calculation with all the electrons."}, "notes": ["Sites are numbered by element in the order of the structure's list, and are given only where an element's atoms differ by 0.05 e or more.", "A Bader charge is not an oxidation state: in a salt it's usually smaller, and in an alloy it also counts how the atoms share the space.", "Our own script averages the atoms' charges, and gives any maximum of the density on a bond between two like atoms of a non-metal or metalloid to those atoms.", "Electrons between the atoms, as in an electride, count as an atom's unless the density has a maximum there.", "The values leave out spin–orbit coupling.", "The remaining notes are on the crystal's structure and ground state.", "r²SCAN puts the magnetic metals Cr, Fe and Co too low in energy beside many of their compounds, so one that has been made can seem unstable, most of all where that element is among its competing phases.", "r²SCAN can give a metal moments that are too large, or that the real one lacks, and can choose the wrong order."], "values": {"mean_charges_e": {"Cr": 1.0, "Rh": -0.31, "Ir": -0.55}, "charges_of_unlike_sites_e": {"Ir1": -0.43, "Ir2": -0.58}, "mean_basin_volumes_Å3": {"Cr": 9.5, "Rh": 14.8, "Ir": 16.2}}, "structure": {"cell": {"a": 9.681, "c": 3.8}, "sites": [["Cr", "8h", 0.1501, 0.2274, 0], ["Rh", "8h", 0.0809, 0.6158, 0], ["Ir", "2a", 0, 0, 0], ["Ir", "8h", 0.3068, 0.4583, 0]], "relaxed_in": "r²SCAN", "starting_structure": "a calculated one from the Alexandria database"}, "ground_state": {"method": "r²SCAN", "program": "our DFT code", "energy_above_hull_meV_per_atom": 20, "magnetic_order": "antiferromagnetic"}, "run_times": {"this_property": ["Our DFT code, r²SCAN single point with Bader charges (26 atoms, 252 k-points, spin-polarised): 76 s on 16 vCPUs (Intel Xeon)."]}}